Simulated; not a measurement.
{"formula": "Eu5Pd2", "space_group": "C2/c", "property": "plasma frequency and Fermi velocity", "method": {"name": "r²SCAN", "program": "The DFT code and BoltzTraP2 26.3.1", "known_error": "In our tests on 28 metals, its plasma frequencies missed the measured ones by 13% in the median and were mostly too high, most of all in the magnets Fe and FeSn, at 1.7 and 2.6 times the measured."}, "notes": ["BoltzTraP2 interpolated the bands from 2905 irreducible k-points. The sums over the Fermi surface are at 300 K, without spin–orbit coupling. The plasma frequency is Drude's, unscreened. All electrons are taken to have one mean free path λ, which isn't calculated. Correlations that make electrons heavier are left out.", "These are the figures of the magnetic order that is given, and can change much with that order.", "The remaining notes are on the crystal's structure and ground state.", "r²SCAN puts Eu's filled 4f levels too high, which narrows the gap of a compound of divalent Eu or closes it, and its volume can be 5% too small.", "r²SCAN can choose the wrong magnetic order in a metal."], "values": {"plasma_frequency_eV": 1.65, "rms_fermi_velocity_1e5_m_per_s": 2.05, "resistivity_times_mean_free_path_1e-16_ohm_m2": 42.4, "lowest_plasma_frequency_eV": 1.46, "highest_plasma_frequency_eV": 1.79, "resistivity_times_mean_free_path_along_best_axis_1e-16_ohm_m2": 35.7, "resistivity_times_mean_free_path_along_worst_axis_1e-16_ohm_m2": 51.4, "spin_polarisation_of_current_percent": -29}, "structure": {"cell": {"a": 16.923, "b": 6.78, "c": 7.799, "beta": 97.28}, "sites": [["Eu", "4e", 0, 0.0809, 0.25], ["Eu", "8f", 0.0919, 0.3907, 0.9206], ["Eu", "8f", 0.2184, 0.0775, 0.3179], ["Pd", "8f", 0.1086, 0.2021, 0.5793]], "relaxed_in": "r²SCAN", "starting_structure": "a calculated one from the Materials Project"}, "ground_state": {"method": "r²SCAN", "program": "dft", "energy_above_hull_meV_per_atom": 0, "magnetic_order": "ferromagnetic"}, "notes_on_the_results": {"notes": ["The plasma frequency is 1.79 eV at 18° from a, 1.68 along b and 1.46 at 18° from the normal to the ab plane, with a root mean square of 1.65.", "The resistivity times λ is 35.7 × 10⁻¹⁶ Ω m² at 16° from a, 42.9 along b and 51.4 at 16° from the normal to the ab plane, with a harmonic mean of 42.4.", "The mean plasma frequency is 0.98 eV for the majority spin and 1.33 eV for the minority spin, which add in squares. In these sums the two spins have 0.55 and 0.24 states per eV and atom, with root-mean-square velocities of 1.46 and 2.98 × 10⁵ m/s. With one relaxation time, the current's spin polarisation is 29%, in favour of the minority spin."]}, "run_times": {"this_property": ["r²SCAN single point with band energies, 33 runs (14 atoms, 240 k-points, spin-polarised): from 91 s (bands at 57 k-points) to 2.6 min (bands at 160 k-points) on 16 vCPUs (AMD EPYC), summing to 67 min.", "BoltzTraP2, band interpolation and Boltzmann transport, 5 runs (14 atoms): from 8 s (61 bands, 57 irreducible k-points) to 56 s (62 bands, 2,905 irreducible k-points) on 4 vCPUs (Intel Xeon), summing to 95 s.", "Together these used 18 vCPU-hours."]}}